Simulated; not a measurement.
{"formula": "Fr2CuAsCl6", "space_group": "Fm-3m", "property": "orbital make-up of the electronic states", "method": {"name": "r²SCAN+rVV10, with Löwdin's projections of the states", "program": "our DFT code", "known_error": "In our tests on 61 crystals, our DFT code and VASP agreed within 0.05 eV on a centre and 1 point on a share nine times in ten, but another choice of orbitals often changes a share by 10 to 60% of itself, and typically moves a centre by 0.1 eV, or by 0.3 for an early metal's d and 0.7 for a metal's p."}, "notes": ["Our DFT code projects the states on free atoms' orbitals, made orthogonal by Löwdin's method, and our own script averages over energy, so counts and shares are approximate.", "A shell's centre is the mean energy of the middle 80% of its filled states, over all its element's atoms, and its marks are the means around their 10% and 90% points. Its count includes its share of the bonds, so a formally empty shell has one too.", "Energies are from the valence-band top, and states are counted down to −12 eV, or −17 for As 4s, As 4p and Cl 3p. A shell may have gaps between its marks, so its centre is a mean and needn't be a level. Weight in a distant band can pull a mark far out, and the centre too.", "The shares of the highest filled and the lowest empty state are means over any states that are degenerate with them. Those within 0.3 eV can differ, since a flatter band nearby can outweigh that state.", "The rest of the states lies in shells that aren't named, such as most elements' outer s, or in no orbital, as between the atoms. Most metals' empty p shells aren't projected on, so their neighbours' counts and shares take in part of that weight.", "The values leave out spin–orbit coupling.", "The remaining notes are on the crystal's structure and ground state.", "Nearly all the compounds of Fr from which the hull is built are copies of like elements' compounds, so a missing competing phase is likelier than usual.", "r²SCAN binds monovalent Cu in halides too weakly against divalent Cu and the metal, by 0.3 to 0.5 eV for each Cu atom in our tests against measurement. So it makes the real CuCl, CuBr and CuI unstable, and halides with less Cu too stable.", "r²SCAN+rVV10 puts Cu's and Ag's filled d levels too high, so such a compound's gap is typically 1 to 2 eV too narrow, and can close."], "values": {"filled_shells": {"Cu 3d": {"electrons_per_atom": 9.8, "centre_eV": -1.19, "lower_mark_eV": -3.0, "upper_mark_eV": -0.6}, "As 4s": {"electrons_per_atom": 2.0, "centre_eV": -10.63, "lower_mark_eV": -15.6, "upper_mark_eV": -2.6}, "As 4p": {"electrons_per_atom": 2.3, "centre_eV": null, "lower_mark_eV": null, "upper_mark_eV": -1.9}, "Cl 3p": {"electrons_per_atom": 5.5, "centre_eV": -3.47, "lower_mark_eV": -5.9, "upper_mark_eV": -2.4}}, "shares_within_0.3_eV_of_the_valence_band_top_percent": {"Cu 3d": 58, "Cl 3p": 32, "As 4s": 5, "As 4p": 2, "the rest": 2}, "shares_within_0.3_eV_of_the_conduction_band_bottom_percent": {"As 4p": 54, "Cl 3p": 11, "Cu 3d": 1, "the rest": 33}, "shares_of_the_highest_filled_state_percent": {"Cu 3d": 57, "Cl 3p": 36, "As 4s": 6, "the rest": 1}, "shares_of_the_lowest_empty_state_percent": {"As 4p": 55, "Cl 3p": 7, "Cu 3d": 1, "the rest": 36}}, "structure": {"cell": {"a": 10.145}, "sites": [["Fr", "8c", 0.25, 0.25, 0.25], ["Cu", "4a", 0, 0, 0], ["As", "4b", 0.5, 0.5, 0.5], ["Cl", "24e", 0.2489, 0, 0]], "relaxed_in": "r²SCAN+rVV10", "starting_structure": "a guess, made by putting other elements into another crystal's structure, with its cell estimated from like compounds, by learned potentials and a fit to DFT's volumes"}, "ground_state": {"method": "r²SCAN+rVV10", "program": "our DFT code", "energy_above_hull_meV_per_atom": 33, "magnetic_order": "none"}, "notes_on_the_results": {"notes": ["Part of As 4p lies far down, among the s bands, which pull its lower mark down to −14.7 eV, and can pull its centre too, which comes out at −6.25 eV, so neither is given as a value."]}, "run_times": {"this_property": ["Our DFT code, r²SCAN+rVV10 single point with density of states (10 atoms, 5×5×5 k-mesh, 10×10×10 k-mesh for the density of states): 8 s on 16 vCPUs (AMD EPYC)."]}}